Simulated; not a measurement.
{"formula": "SrZn2(AsO4)2", "space_group": "P2_1/c", "property": "relaxed structure and formation energy", "method": {"name": "r²SCAN", "program": "dft", "known_error": "On oxides and halides in our tests, it missed measured formation enthalpies by 0.07 eV per atom and volumes by 1% on average. Its competing phases and elements may have used any of our builds. Put on one zero, their energies agreed within 0.13 meV per atom in nine of ten, but about one magnetic run in fifty ended in another state."}, "notes": ["A learned potential took the relaxation's first steps, and DFT finished it. No distortion of lower symmetry was looked for, except any that an order of spins or orbitals brings, so the crystal may be unstable against one.", "The hull is built from a list of measured and predicted phases of these elements, in the same method. Most of those were relaxed by a learned potential and then loosely by DFT, which in a few left the potential's cell as it was.", "A label such as Zn1 counts that element's sites, in the structure's order.", "The formation energy is relative to fcc Sr (ferromagnetic in r²SCAN, unlike the real metal; the moments lower that metal by about 8 meV per Sr atom), hcp Zn, black As (not its usual form) and O₂ molecules.", "Our list of phases has no other structure of this formula, so none was compared.", "The gap in r²SCAN is typically 20 to 30% too narrow, by our tests."], "structure": {"cell": {"a": 8.597, "b": 9.753, "c": 9.278, "beta": 92.06}, "sites": [["Sr", "4e", 0.2487, 0.0834, 0.1149], ["Zn", "4e", 0.0769, 0.6851, 0.0485], ["Zn", "4e", 0.4276, 0.0735, 0.7217], ["As", "4e", 0.0595, 0.0827, 0.7512], ["As", "4e", 0.4503, 0.7033, 0.062], ["O", "4e", 0.0195, 0.0647, 0.312], ["O", "4e", 0.0607, 0.6255, 0.6151], ["O", "4e", 0.0693, 0.2002, 0.6189], ["O", "4e", 0.2382, 0.0664, 0.8324], ["O", "4e", 0.2832, 0.6322, 0.0002], ["O", "4e", 0.4164, 0.2056, 0.5677], ["O", "4e", 0.4283, 0.6331, 0.6186], ["O", "4e", 0.4746, 0.1037, 0.3025]], "relaxed_in": "r²SCAN", "before_relaxation": {"source": "a measured one from the Crystallography Open Database", "space_group": "P2_1/c", "cell": {"a": 8.58, "b": 9.718, "c": 9.291, "beta": 92.08}, "sites": [["Sr", "4e", 0.2475, 0.0839, 0.1128], ["Zn", "4e", 0.0789, 0.6851, 0.049], ["Zn", "4e", 0.4285, 0.0715, 0.7209], ["As", "4e", 0.0586, 0.0848, 0.7513], ["As", "4e", 0.4518, 0.7043, 0.0606], ["O", "4e", 0.013, 0.0625, 0.31], ["O", "4e", 0.061, 0.6272, 0.622], ["O", "4e", 0.068, 0.199, 0.6206], ["O", "4e", 0.233, 0.06, 0.8291], ["O", "4e", 0.2878, 0.641, 0.002], ["O", "4e", 0.418, 0.203, 0.5606], ["O", "4e", 0.435, 0.6328, 0.617], ["O", "4e", 0.474, 0.1115, 0.304]]}}, "values": {"formation_energy_eV_per_atom": -1.882, "energy_above_hull_meV_per_atom": 0, "cohesive_energy_eV_per_atom": 4.44, "band_gap_eV": 3.76, "gap_is_direct": true, "least_direct_gap_eV": 3.76, "density_g_per_cm3": 4.24, "volume_Å3_per_atom": 14.95, "magnetic_order": "none", "dimensions_of_bonding": 3, "is_polar": false, "nearest_neighbours_Å": {"As–O": 1.68, "Zn–O": 1.92, "Sr–O": 2.56}, "neighbours": {"Sr": "7 O at 2.56 to 2.74 Å [1 more O at 3.37 Å]", "Zn1 and Zn2": "4 O at 1.92 to 1.98 Å [ZnO₄, with angles of 95 to 121°]", "As1 and As2": "4 O at 1.68 to 1.70 Å [AsO₄ tetrahedron, angles 102 to 115°]", "O1, O2, O3, O4, O6, O7 and O8": "1 As at 1.68 to 1.70 Å, 1 Zn at 1.92 to 1.98 Å (As–O–Zn 116 to 125°) and 1 Sr at 2.56 to 2.74 Å", "O5": "1 As at 1.68 Å and 1 Zn at 1.92 Å (As–O–Zn 127°)"}, "shortest_distances_of_other_pairs_Å": {"Sr–Zn": 3.48, "Zn–Zn": 3.94}, "lowest_mixture_of_other_formulas": [{"formula": "Zn3(AsO4)2", "space_group": "P2_1/c", "share_of_atoms": 0.667, "formation_energy_eV_per_atom": -1.529, "structure_is_from": "the Materials Project"}, {"formula": "Sr3(AsO4)2", "space_group": "R-3m", "share_of_atoms": 0.333, "formation_energy_eV_per_atom": -2.519, "structure_is_from": "the Materials Project"}], "energy_above_that_mixture_meV_per_atom": -23}, "measured": ["Measured at an unlisted temperature: a = 8.580 Å, b = 9.718 Å, c = 9.291 Å and β = 92.08° (Lucas et al., The Canadian Mineralogist 36, 1045, 1998; COD 9004482). The relaxed volume is 0.4% larger. In the measured cell, the relaxed fractional coordinates put every atom within 0.10 Å of its measured place.", "Measured: volume 14.89 Å³/atom (diffraction)."], "notes_on_the_results": {"notes": ["Through its 7 O, Sr shares edges with 1 Zn and 1 As, and corners with 5 Zn and 5 As. Through its 4 O, Zn1 shares corners with 3 Sr and 4 As. Through its 4 O, Zn2 shares an edge with 1 Sr, and corners with 2 Sr and 4 As. Through its 4 O, As1 shares an edge with 1 Sr, and corners with 2 Sr and 4 Zn. Through its 4 O, As2 shares corners with 3 Sr and 4 Zn.", "The relaxed crystal is itself among the listed phases, one from the Materials Project, and the Materials Project or the COD lists a sample in its space group.", "No moments survive from a start with parallel spins.", "The band gap is direct, at Γ. The valence bands are as high at the zone-boundary point k = (0.5, 0, 0), to within 0.01 eV. Here k is in the reciprocal axes of the conventional cell."]}, "run_times": {"relaxation_and_ground_state": ["The learned potential PET-MAD, first guess at the structure, which DFT may not use (52 atoms): 12 s on 4 vCPUs (Intel Xeon).", "r²SCAN single point, 2 runs (52 atoms): 22 s (16 k-points, spin-polarised) and 42 s (54 k-points) on 16 vCPUs (AMD EPYC).", "r²SCAN relaxation (52 atoms, 16 k-points, 5 steps): 26 s on 16 vCPUs (AMD EPYC).", "r²SCAN single point with band energies, 2 runs (52 atoms, 16 k-points): 15 s (bands at 10 k-points) and 1.8 min (bands at 59 k-points) on 16 vCPUs.", "Together these used 57 vCPU-minutes."]}}